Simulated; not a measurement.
{"property": "migration barrier of a dopant or an impurity", "host": "HfZrO4", "host_structure": "ordered ferroelectric", "guest": "Ag", "defect": "interstitial Ag", "charge": 2, "unpaired_electrons": 1, "choice_of_charge": "A rough first look in r²SCAN tried the charges +2, +1 and 0. This one was taken as the lowest of those over part of the gap. It needn't be the stable one at a given Fermi level.", "definition": "The highest point of the lowest path that was found on which the guest can travel without end in at least one direction, counted from the defect's lowest form (a form is a relaxed local minimum), at a fixed charge and spin. As for diffusion in equilibrium, the path needn't pass through that form, though a guest that starts there has to get out of it first. The guest may take a host atom's site while that atom stays beside it (within 3.3 Å for the lowest form, unless the path has a lower one, and about 4.7 Å on the way, or 0.3 Å more in the larger cell). It leaves out the energy to form the defect, and any trapping at others.", "method": "Plane-wave PAW DFT in our DFT code, on the host's r²SCAN lattice, with the supercell fixed and all atoms free. Forms were relaxed from many starts and joined by climbing-image elastic bands, in r²SCAN at 420 eV, in 96 sites with one mean-value k-point. The search then went on from its low forms and hops in 240 sites with the Γ point. In all it took 164 relaxations and 100 bands in r²SCAN. r²SCAN's barrier is from single points on the deciding structures, at 520 eV with one mean-value k-point. HSE06's adds to each of those the change from r²SCAN to HSE06 in the 96-site cell, where both relaxed the forms and the bands. HSE06 had no search of its own. The number of unpaired electrons was held, and a path on which it changes could be lower. A charged cell has a uniform background, and no correction, which would nearly cancel in a barrier. There is no zero-point, thermal, spin–orbit or added dispersion term.", "known_errors": "Against measured barriers of interstitials, r²SCAN missed 13 in covalent semiconductors, mostly silicon, by 0.11 eV on average (at worst 0.75 too low); 5 of H, Li and He in TiO₂, SnO₂ and In₂O₃ by 0.42 eV on average (at worst 1.15 too low); and 10 loosely measured ones, most in nitrides, by 0.43 eV on average (at worst 1.15 too low). HSE06 did about as well. None was of a halogen or in HfO₂, ZrO₂ or Al₂O₃, and a measured barrier can include trapping or be along a harder direction. The search can miss a lower form or path. A second one, with other random starts and twice the effort, moved 3 of 97 barriers by over 0.1 eV. VASP, on the same structures, came within 0.02 eV of 18 r²SCAN barriers of closed-shell defects in hosts with a gap, on average, and 0.11 at worst.", "migration_barrier_eV": {"r2SCAN": 1.55, "HSE06": 1.47}, "r2SCAN_barrier_is_for_travel": "along [1 0 0]", "directions": {"about": "These are r²SCAN's as relaxed, and those by extent count from form A. Directions and planes are in the conventional cell, and stand for their equivalents, which together may span more dimensions than one path does. All but the lowest had a lighter search, and so are upper bounds.", "r2SCAN_barriers_by_extent_of_travel_eV": {"along [1 0 0]": 1.55, "within the (0 1 0) plane": 1.64, "in all three dimensions": 2.63}}, "path": {"about": "Structures and energies here are r²SCAN's as relaxed, before the final single points, and energies count from form A. A letter stands for all of a form's copies by symmetry, and a hop may be taken either way. Up to five of the lowest forms are listed, with those on the path. Other atoms than those named may lie well off their sites.", "forms": {"A": {"r2SCAN_energy_eV": 0.0, "is": "Ag between the sites. Nearest to the guest are 6 O at 2.00 to 2.47 Å."}, "B": {"r2SCAN_energy_eV": 0.02, "is": "Ag between the sites. Nearest to the guest are 4 O at 2.01 to 2.17 Å and 2 O at 2.38 to 2.50 Å."}, "C": {"r2SCAN_energy_eV": 1.04, "is": "Ag between the sites, with a displaced Hf atom 2.6 Å from it. Nearest to the guest are 4 O at 1.99 to 2.15 Å."}, "D": {"r2SCAN_energy_eV": 1.16, "is": "Ag between the sites. Nearest to the guest are 4 O at 1.98 to 2.16 Å."}, "E": {"r2SCAN_energy_eV": 1.33, "is": "Ag between the sites, with a displaced Hf atom 2.7 Å from it. Nearest to the guest are 4 O at 2.05 to 2.13 Å and 1 O at 2.55 Å."}}, "hops": [{"hop": 1, "between": ["A", "B"], "largest_moves": "Ag by 3.1 Å", "r2SCAN_energies_along_it_eV": [0.0, 0.49, 1.31, 1.55, 1.32, 0.71, 0.2, 0.02], "is_the_highest": true, "its_moments_or_occupations_change_on_the_way": true}, {"hop": 2, "between": ["A", "B"], "largest_moves": "Ag by 3.1 Å", "r2SCAN_energies_along_it_eV": [0.0, 0.13, 0.65, 1.28, 1.46, 1.25, 0.49, 0.02]}], "a_sequence_of_hops_that_repeats": [1, 2], "at_the_highest_saddle": "Nearest to the guest are 3 O at 1.96 to 2.14 Å."}, "r2SCAN_as_relaxed_by_sites_in_the_supercell_eV": {"96": 1.3, "240": 1.55, "96, for the larger cell's form and saddle": 1.29}, "structures": {"about": "The cells are the host's r²SCAN ones. The atoms are those within 4.5 Å of the guest, in Å from it, as r²SCAN relaxed them. The saddle needn't lie beside the lowest form.", "space_group": "Pc (7)", "conventional_cell_ang": [[5.079, 0.0, 0.0], [0.0, 5.051, 0.0], [-0.016, 0.0, 5.266]], "supercell_ang": [[10.173, -10.103, -5.266], [-10.173, -10.103, 5.266], [-5.046, -10.103, -10.531]], "lowest_form": ["Ag 0.00 0.00 0.00", "O -1.16 1.03 -1.26", "O 0.90 -1.36 1.24", "O -1.60 -1.25 0.76", "O 1.56 1.50 0.21", "O -0.97 1.50 1.54", "O 1.05 -1.60 -1.56", "Zr 2.56 -0.17 -0.69", "Hf -0.31 -0.22 2.65", "Hf -0.33 2.72 -0.24", "Hf -0.25 -2.75 -0.23", "O -1.52 -1.51 -1.84", "O 1.54 0.77 -2.38", "Hf -0.26 -0.24 -2.97", "Zr -2.96 -0.25 -0.60", "O 1.50 0.78 2.94", "O 3.52 -1.26 0.78", "O -3.57 1.46 0.30", "Zr 2.23 2.47 2.08", "O 1.53 -3.63 0.30", "O 0.98 3.50 -1.62", "O -1.04 -3.63 1.49", "Zr 2.29 -2.65 2.11", "O 0.96 3.86 1.01", "O -1.58 -1.63 3.49", "O -1.01 1.44 -3.79", "O 0.96 -1.56 3.77", "O -1.56 3.53 -1.82", "Zr -2.85 2.45 2.08", "O -1.58 3.91 0.85", "O -3.59 0.76 -2.36", "O 3.61 -1.56 -1.89", "Zr -2.85 -2.61 2.06", "O -4.13 -1.22 1.00", "O -1.05 0.80 4.22", "O 4.21 0.82 -1.20", "O 4.02 1.41 1.44"], "highest_saddle": ["Ag 0.00 0.00 0.00", "O -0.55 1.78 0.62", "O 0.55 -1.69 -0.85", "O 0.22 -0.84 1.96", "Zr 1.46 0.12 -1.98", "O 2.19 1.25 -0.26", "Hf -1.80 0.31 1.77", "O -2.18 -1.42 0.61", "O -0.14 1.53 -2.41", "O -2.14 -0.77 -2.01", "Zr 1.08 -2.60 1.16", "O -2.81 1.23 -0.05", "Hf -1.53 -2.52 -1.18", "O 2.84 -1.45 0.53", "Hf -1.49 2.65 -1.12", "Zr 1.18 2.81 1.19", "O -0.41 1.38 3.00", "O 0.35 -0.80 -3.39", "O 2.23 1.54 2.48", "O 0.33 3.64 -0.65", "Hf 3.54 0.21 1.45", "O -0.25 -3.85 0.09", "O 3.20 -0.82 -2.19", "Zr 1.03 0.22 3.86", "Hf -1.48 0.25 -3.76", "O -2.38 -0.81 3.31", "O 2.48 1.55 -2.96", "O -2.72 1.62 -2.70", "O -2.92 1.73 2.64", "Zr -4.04 0.26 -1.46", "O 2.82 -0.81 3.17", "O -0.25 -3.47 -2.58", "O -0.24 -3.46 2.74", "O -2.37 3.71 0.54"]}, "warnings_in_any_run_including_those_set_aside": {"cutoff_below_recommended": "The cutoff of 420 eV is below the recommended 500 eV.", "lost_moment": "An atom or the cell lost its initial magnetic moment.", "changed_spin": "The magnetic moment of an atom or the cell changed by 0.2 Bohr magnetons between two SCF runs.", "changed_orbitals": "An atom's p, d or f electrons moved to other orbitals or atoms between two SCF runs.", "neb_electronic_states": "The barrier may be based on energies from two different electronic states.", "neb_end_point": "The last end point is at least 0.262 eV higher than another geometry on the same side of the energy maximum, so the barrier from this end point is underestimated."}, "run_times": ["a first look at one charge, with several r²SCAN relaxations side by side, in our DFT code (97 atoms): 722 s on 16 vCPUs (AMD EPYC).", "a stretch of the search, which is many r²SCAN relaxations and elastic bands, in our DFT code, 9 runs (97 to 241 atoms): 3,127 to 7,545 s each on 16 vCPUs (AMD EPYC).", "r²SCAN single point, in our DFT code, 2 runs (97 atoms): 24 to 29 s each on 16 vCPUs (AMD EPYC, Intel Xeon).", "r²SCAN single point, at the higher cutoff and on the finer mesh, in our DFT code, 5 runs (241 atoms): 157 to 227 s each on 16 vCPUs (AMD EPYC).", "relaxations in r²SCAN and then in HSE06, in our DFT code, 2 runs (97 atoms): 300 to 373 s each on 16 vCPUs (AMD EPYC).", "elastic bands in r²SCAN and then in HSE06, with their ends' relaxations, in our DFT code, 3 runs (97 atoms): 2,237 to 3,007 s each on 16 vCPUs (AMD EPYC).", "HSE06 single point, in our DFT code (97 atoms): 183 s on 16 vCPUs (AMD EPYC)."]}